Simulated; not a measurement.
{"material": "amorphous Ge₁₆Te₈₄", "family": "infrared chalcogenide glasses", "design": {"base": "Te", "second": "Ge", "second_percent": 16, "third": null, "third_percent": 0, "fourth": null, "fourth_percent": 0}, "nominal_atomic_percent": {"Ge": 16.0, "Te": 84.0}, "method": "One cell of this glass, which learned potentials quenched from the melt and DFT then relaxed. One cell's values scatter about the glass's. The melts were cooled under a load, which was chosen to bring six trial glasses near their measured densities. So fast a quench leaves more disorder than a real glass has, and the composition may really crystallise or unmix. VASP then calculated the cells in r²SCAN+rVV10 at one k-point, without spin. A cell counts as relaxed if no force is over 0.15 eV/Å. A learned potential proposes how the ions follow a strain or a field, and directions in which it slides are pinned. That can leave one cell's modulus a fifth too high. The moduli are Voigt's averages, an upper bound. Neighbours are counted within 0.4 Å of the sum of their covalent radii but not across four-membered rings, and their means are over the atoms. The mean bond length averages each kind of bond's median. The formation energy is from the elements' crystals and molecules, whose runs had their own cutoff and k-meshes, with no correction. The electrons' responses are plain r²SCAN's. The spectrum is of independent electrons on a finer mesh, with the empty bands raised by HSE06's shift. Tauc's line is fitted where α is 100,000 to 400,000 per cm. The index is at 1550 nm, from that spectrum alone. The index leaves out the defects' absorption, below the Tauc gap or under 0.25 eV in r²SCAN. A nearly gapless cell's index can be a fifth from the others'.", "check_against_measurements": {"summary": "Against measurements on chalcogenide films and glasses, this method's mean error, and its root-mean-square error in a change, were: density 3% low and 4% (32 cases, and 1 with no value); Young's modulus 14% low and 20% (32 cases); index 7% high and 11% (18 cases); dielectric constant κ 4% high and 24% (8 cases, and 2 with no value); Tauc gap 22% low and 29% (27 cases). Over amorphous materials of all sorts, they were 1% high and 2% for 50 bond lengths, and 1% high and 13% for 53 coordination numbers. Between like materials the Tauc gap did no better than predicting no change. There were too few cases to judge dielectric constant κ. No formation energy or thermal conductivity was compared.", "properties": {"density": {"bar": "met", "least_change_taken_as_resolved": "10%"}, "Young's modulus": {"bar": "missed, with an error in a change of 20%, against a bar of 13% and 44% for predicting no change", "least_change_taken_as_resolved": "22%"}, "refractive index": {"bar": "missed, with an error in a change of 11%, against a bar of 3.5% and 22% for predicting no change", "least_change_taken_as_resolved": "13%"}, "mean bond length": {"bar": "missed, with an error in a change of 2.7% among films, against a bar of 2% and 22% for predicting no change", "least_change_taken_as_resolved": "4%"}, "mean coordination number": {"bar": "missed, with an error in a change of 13% (15% among films), against a bar of 10% and 69% for predicting no change", "least_change_taken_as_resolved": "17%"}}, "failed": {"Tauc gap, between like materials": "an error in a change of 29%, against a bar of 9% and 24% for predicting no change"}}, "atoms_in_the_cell": {"Ge": 16, "Te": 84}, "density_g_per_cm3": 5.596, "youngs_modulus_gpa": 20.256, "mean_coordination": 2.54, "mean_bond_length_angstrom": 2.745, "formation_energy_ev_per_atom": 0.088, "bulk_modulus_gpa": 17.411, "shear_modulus_gpa": 7.755, "failures": [], "structure_from_the_learned_potential": {"cubic_cell_side_angstrom": 15.133, "positions_angstrom": {"Ge": [[14.029, 11.736, 13.466], [8.052, 9.512, 7.865], [11.251, 0.294, 1.5], [10.8, 8.923, 12.032], [12.491, 5.028, 3.726], [3.46, 5.024, 3.698], [3.606, 13.812, 11.371], [7.369, 10.03, 13.634], [7.738, 0.987, 3.157], [4.237, 7.781, 7.255], [14.13, 8.5, 4.739], [7.758, 6.344, 13.248], [0.371, 9.548, 8.149], [9.762, 5.048, 6.71], [7.733, 2.516, 8.891], [9.197, 12.821, 9.693]], "Te": [[2.9, 9.344, 8.862], [11.474, 0.771, 8.315], [4.191, 11.328, 11.816], [0.874, 4.498, 9.25], [8.612, 14.263, 7.526], [5.245, 11.389, 14.44], [3.466, 3.0, 0.565], [3.286, 12.613, 5.188], [3.708, 7.141, 11.296], [13.355, 4.071, 9.996], [1.327, 14.762, 3.28], [7.302, 14.733, 0.985], [1.285, 13.883, 12.599], [12.889, 2.803, 2.391], [1.037, 6.491, 11.243], [1.662, 5.638, 5.489], [13.346, 0.303, 14.566], [9.065, 7.02, 5.092], [9.071, 12.106, 3.599], [9.237, 11.856, 13.362], [4.323, 5.171, 13.241], [5.757, 6.174, 4.212], [1.748, 12.704, 1.441], [3.174, 14.45, 14.836], [12.252, 9.806, 14.236], [14.483, 8.04, 14.13], [8.149, 13.9, 11.856], [10.481, 8.576, 8.321], [10.39, 6.345, 2.743], [12.275, 4.449, 6.255], [8.408, 8.98, 0.691], [6.158, 4.061, 10.285], [3.812, 2.437, 3.494], [13.703, 1.333, 9.897], [6.327, 0.019, 5.104], [0.293, 11.697, 6.692], [6.681, 7.306, 8.103], [4.912, 13.736, 3.163], [7.886, 3.826, 12.426], [10.956, 13.403, 5.507], [12.878, 7.69, 10.679], [0.485, 2.479, 6.01], [14.383, 0.014, 6.562], [5.887, 6.561, 15.082], [14.148, 7.547, 7.183], [7.16, 8.313, 11.599], [7.307, 10.662, 5.612], [5.257, 12.027, 7.085], [2.466, 8.722, 2.105], [3.657, 5.238, 7.44], [11.571, 11.761, 10.016], [12.815, 4.919, 14.143], [14.478, 10.032, 10.538], [9.407, 3.789, 1.181], [0.396, 4.309, 14.266], [0.301, 13.177, 9.834], [9.776, 5.953, 9.173], [1.617, 9.486, 14.702], [6.978, 3.408, 2.424], [10.847, 12.791, 1.295], [9.332, 1.169, 14.866], [7.921, 3.21, 6.398], [13.816, 12.619, 0.964], [11.78, 10.895, 6.622], [3.153, 1.787, 6.317], [13.828, 14.158, 3.98], [7.215, 11.115, 9.711], [0.997, 10.14, 4.383], [11.898, 9.686, 4.128], [14.586, 6.497, 3.116], [6.78, 10.803, 2.054], [10.187, 1.022, 3.991], [6.465, 0.244, 8.977], [10.216, 6.863, 13.877], [4.397, 8.492, 4.716], [2.868, 2.454, 11.153], [12.444, 13.573, 12.195], [2.831, 13.952, 8.876], [4.793, 0.745, 12.448], [2.885, 5.762, 1.285], [11.87, 2.421, 13.315], [9.992, 2.292, 10.179], [0.428, 2.921, 1.643], [0.725, 1.688, 12.792]]}}, "structure_relaxed_by_dft": {"cubic_cell_side_angstrom": 15.22, "positions_angstrom": {"Ge": [[14.067, 11.876, 13.618], [8.332, 9.581, 7.608], [10.895, 15.134, 1.179], [10.871, 9.245, 12.097], [12.812, 5.072, 3.822], [3.49, 4.934, 3.654], [3.73, 13.882, 11.535], [7.296, 10.11, 13.688], [7.786, 1.013, 3.071], [4.346, 7.781, 7.337], [14.425, 8.618, 4.776], [7.743, 6.439, 13.287], [0.619, 9.685, 8.212], [10.011, 5.001, 6.856], [7.833, 2.47, 8.973], [9.124, 12.884, 9.817]], "Te": [[3.165, 9.503, 8.92], [11.598, 0.963, 8.212], [4.192, 11.363, 11.937], [0.902, 4.5, 9.225], [8.668, 14.264, 7.572], [5.168, 11.377, 14.628], [3.556, 2.953, 0.474], [3.104, 12.971, 5.322], [3.711, 7.29, 11.343], [13.51, 4.082, 10.154], [1.104, 15.03, 3.392], [7.228, 14.876, 0.923], [1.312, 14.001, 12.61], [13.143, 2.839, 2.522], [1.051, 6.563, 11.15], [1.75, 5.604, 5.501], [13.192, 0.31, 15.081], [9.073, 6.817, 5.192], [8.85, 11.981, 3.604], [9.109, 11.992, 13.456], [4.308, 5.255, 13.223], [5.728, 6.231, 4.171], [1.676, 13.07, 1.516], [3.16, 14.785, 14.903], [12.4, 9.809, 14.364], [14.611, 8.035, 14.088], [7.976, 13.982, 11.899], [10.72, 8.461, 8.655], [10.577, 6.336, 2.876], [12.553, 4.577, 6.38], [8.42, 8.995, 0.609], [6.218, 4.069, 10.287], [3.869, 2.334, 3.484], [13.68, 1.322, 9.99], [6.489, 15.09, 5.031], [0.34, 11.813, 6.755], [6.848, 7.389, 8.029], [4.874, 13.697, 3.251], [7.882, 3.92, 12.474], [10.937, 13.296, 5.474], [12.915, 7.955, 10.669], [0.521, 2.414, 5.991], [14.372, 0.051, 6.681], [5.84, 6.625, 15.12], [14.552, 7.66, 7.235], [7.087, 8.364, 11.609], [6.943, 10.684, 5.487], [5.215, 12.231, 7.19], [2.397, 8.786, 2.045], [3.687, 5.236, 7.518], [11.574, 11.963, 10.249], [12.822, 4.903, 14.352], [14.731, 10.28, 10.533], [9.529, 4.003, 1.327], [0.339, 4.417, 14.315], [0.587, 13.097, 9.79], [9.891, 5.863, 9.345], [1.631, 9.515, 14.698], [7.081, 3.49, 2.459], [10.882, 12.522, 1.341], [9.199, 1.189, 14.801], [8.21, 3.131, 6.477], [13.853, 12.697, 1.061], [11.799, 10.937, 6.758], [3.199, 1.827, 6.353], [13.76, 14.089, 4.176], [7.244, 11.061, 9.521], [1.1, 10.385, 4.279], [12.021, 9.547, 4.36], [14.841, 6.62, 3.093], [6.647, 10.682, 2.071], [10.352, 0.871, 3.637], [6.482, 0.232, 8.947], [10.196, 7.07, 13.901], [4.247, 8.478, 4.8], [2.856, 2.475, 11.219], [12.311, 13.685, 12.48], [3.08, 14.155, 8.992], [4.801, 0.825, 12.671], [2.934, 5.685, 1.226], [11.927, 2.407, 13.499], [10.05, 2.19, 10.279], [0.515, 2.886, 1.542], [0.693, 1.774, 12.757]]}}, "run_times": ["melt and quench on a learned NEP in LAMMPS, and an anneal on PET-MAD-S 1.6, 6 runs (100 atoms): 954 to 1,397 s each on 4 vCPUs (AMD EPYC).", "r²SCAN+rVV10 relaxation in VASP, 6 runs (100 atoms): 1,160 to 2,448 s each on 16 vCPUs (AMD EPYC, Intel Xeon).", "a step, with no result, 4 runs: 93 to 206 s each on 16 vCPUs (AMD EPYC, Intel Xeon).", "r²SCAN+rVV10 elastic constants in VASP, 6 runs (100 atoms): 974 to 2,295 s each on 16 vCPUs (AMD EPYC, Intel Xeon).", "HSE06 levels in VASP, 4 runs (100 atoms): 259 to 771 s each on 16 vCPUs (AMD EPYC).", "r²SCAN optical spectrum in VASP, 4 runs (100 atoms): 597 to 885 s each on 16 vCPUs (AMD EPYC, Intel Xeon)."]}